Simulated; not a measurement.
{"subject": "Diffusion of one Cu adatom on Ir(111)", "series": ["Adatoms on Ir(111), in which the adatom changes", "Cu adatoms on metals' close-packed faces, in which the substrate's metal changes"], "substrate": "The cell has Ir₆₄ and one adatom, in 10.84 × 10.84 Å at 60°, and is 22.1 Å high. It was cut from the fcc crystal (a = 3.834 Å in r²SCAN+rVV10), with close-packed rows along x, and its lowest 32 atoms are held. The clean slab was relaxed in each semilocal method, also from one random shake, which found nothing lower by over 0.02 eV. No other reconstruction was tried, whatever the real face does.", "method": {"r²SCAN+rVV10": "Plane-wave PAW in our DFT code, with a cutoff of 570 eV (the middle of a smooth one), 3 × 3 k-points centred on Γ, Gaussian smearing of 0.15 eV extrapolated to zero, and a dipole correction. Sites and saddles were run without spin, unless a test of each found a lower magnetic state. Each site and saddle is converged to 0.03 eV/Å on DFT's own forces, and each saddle's DFT curvature along its path is negative or nearly zero, unless a doubt says otherwise. Forces had an SCF tolerance of 1e-6 eV an atom, which is looser than the default. Each energy had the default, and the program's search for lower electronic states.", "PBEsol": "Converged in the same way at its own lattice constant (-0.1%), with a cutoff of 420 eV. Its points began at r²SCAN+rVV10's, and it had no search of its own for other sites or paths.", "RPBE": "Converged in the same way at its own lattice constant (+1.4%), with a cutoff of 420 eV. Its points began at r²SCAN+rVV10's, and it had no search of its own for other sites or paths.", "search": "The learned potential PET-MAD-S v1.6.0 and then PET-OMAD-S v1.0.0, corrected to this case's 11 r²SCAN+rVV10 points, proposed the structures. From 6 unlike places it found 2 sites and traced 2 paths between sites, and 4 exchanges with one surface atom, of which DFT followed the lowest if it came within about 0.6 eV of the hops. Every energy here is DFT's, but which sites a saddle joins, and the stability of each point in other directions, rest on that corrected potential. An exchange that DFT didn't follow can still end far below the adatom's lowest site.", "left_out": "The energies have no zero-point or thermal part, and no spin–orbit coupling. The cell is neutral, and the surface has no defects but those named."}, "known_errors": ["Against 87 measured barriers on flat faces, mostly of metals, r²SCAN+rVV10's median error is 26% (0.08 eV), more often too high than too low, which misses our mark of 20%. Between cases that share an adatom or a substrate and differ by over 0.1 eV, it has the right order in 169 of 186 pairs, with a mean error of 47% of the mean difference. The measurements have errors too, and those of different laboratories sometimes differ severalfold. On the 67 that all three have, the median errors are 25% in r²SCAN+rVV10, 26% in PBEsol and 19% in RPBE.", "Against 26 measured adsorption energies of metal atoms, nearly all on metals, r²SCAN+rVV10's median error is 26% (0.53 eV; always guessing the measured median gives 15%), and it binds too strongly in 21. That misses our mark of 10%.", "A harder search from other starts, begun on another potential, was made for 24 random cases of this sort. It changed none of 31 barriers by over 0.03 eV, and 2 more had a value in only one of the searches. Rearranged structures are only met by chance, and it met one over 0.1 eV below the usual search's lowest in 1 of those cases. In one its lowest site was 1.6 eV (20%) higher.", "In 15 random cases on flat metals, two more layers with a finer k-mesh and more vacuum changed barriers by a mean of 0.01 eV (2% of their mean size) and at most 0.03 eV, and adsorption energies by a mean of 0.04 eV (1% or less of their mean size) and at most 0.14 eV. In 1 case the larger cell gave no barrier. In one more the two cells' lowest sites were unlike structures, 2.8 eV apart.", "In 11 random cases on flat metals, a wider cell changed barriers by a mean of 0.01 eV (3% of their mean size) and at most 0.07 eV, and adsorption energies by a mean of 0.04 eV (1% of their mean size) and at most 0.11 eV. In one more the two cells' lowest sites were unlike structures, 1.1 eV apart."], "meanings": "An adsorption energy is from the clean slab and the free atom, and is negative where the atom binds. A barrier for hopping is the highest saddle on the lowest route that was found from the adatom's lowest site to a copy of it, less that site's energy. A structure counts as rearranged, and not as a site, if an atom of the slab has left its place, or if the adatom lies over 2 Å below where it would touch the slab from above (by covalent radii).", "energies_eV": {"barrier for hopping, in the easiest direction": {"r²SCAN+rVV10": 0.164, "PBEsol": 0.16, "RPBE": 0.135}, "adsorption energy": {"r²SCAN+rVV10": -3.656, "PBEsol": -3.586, "RPBE": -2.747}}, "agreement_between_methods": ["The barrier for hopping spans 0.029 eV among these 3 methods, or 19% of their mean size.", "The adsorption energy spans 0.909 eV among these 3 methods, or 27% of their mean size.", "They agree on the sign of each energy that more than one of them gives."], "second_code": "r²SCAN+rVV10 single points in VASP, on our DFT code's structures in that functional, at 600 eV and with its own PAW datasets, put the barrier for hopping in the easiest direction at 0.164 eV. That is +0.000 eV (+0%) from our DFT code's, and VASP's largest force on a free atom is 0.02 eV/Å.", "rates_per_second": {"about": "At 25, 100, 250 and 400 °C, for crossing one copy of that saddle from the site that its barrier counts from, by transition-state theory with no tunnelling or recrossing. Every method takes r²SCAN+rVV10's prefactors, which treat the adatom alone, on a held slab, as a quantum harmonic oscillator. The prefactors haven't been checked against measurements, and an error of 0.1 eV in a barrier changes a rate 49-fold at 25 °C and 5.6-fold at 400 °C.", "hopping, in the easiest direction": {"prefactor": "2.2e12, 2.2e12, 2.2e12, 2.2e12 (from vibrations of 2.9, 2.9 and 6.3 THz at the site, and 3.8 and 6.3 THz across the saddle)", "note": "The barrier is under 3 kT from 250 °C in RPBE, and from 400 °C in r²SCAN+rVV10 and PBEsol. The motion is then no longer by separate hops, and the rate is only a scale.", "r²SCAN+rVV10": "3.7e9, 1.3e10, 5.8e10, 1.3e11", "PBEsol": "4.3e9, 1.5e10, 6.3e10, 1.4e11", "RPBE": "1.1e10, 3.3e10, 1.1e11, 2.1e11", "fastest_over_slowest": "3.1, 2.5, 1.9, 1.6"}}, "routes_in_r²SCAN+rVV10": {"barrier for hopping, in the easiest direction": "Routes of this height span the whole plane. On the corrected potential one of them has 2 moves, of 1.6 and 1.6 Å, and advances by (-2.7, 0.0) Å."}, "sites_and_saddles_in_r²SCAN+rVV10": {"lowest site": {"place": "an fcc hollow (above no atom of the second layer)", "nearest_neighbours_A": "3 Ir at 2.49", "height_over_the_clean_slab's_outermost_atom_A": 1.93, "most_displaced_atom_of_the_slab": "Ir, by 0.04 Å", "adatom's_Bader_charge_e": 0.3, "adatom's_Hirshfeld_moment_muB": 0.0, "change_in_the_work_function_eV": -0.55, "atoms_around_the_adatom_A": "Cu 0.00 0.00 0.00; Ir 0.00 1.60 -1.91; Ir 1.39 -0.80 -1.91; Ir -1.39 -0.80 -1.91; Ir 2.72 1.57 -1.92; Ir -2.72 1.57 -1.92; Ir 0.00 -3.14 -1.92"}, "saddle of the hop": {"energy_over_the_lowest_site_eV": 0.164, "place": "a bridge", "nearest_neighbours_A": "2 Ir at 2.42", "height_over_the_clean_slab's_outermost_atom_A": 1.97, "most_displaced_atom_of_the_slab": "Ir, by 0.06 Å", "adatom's_Bader_charge_e": 0.3, "adatom's_Hirshfeld_moment_muB": 0.0, "change_in_the_work_function_eV": -0.57, "adatom's_rough_share_of_the_motion_along_the_path": 0.99, "atoms_around_the_adatom_A": "Cu 0.00 0.00 0.00; Ir 0.73 1.21 -1.97; Ir -0.68 -1.24 -1.97; Ir -2.01 1.16 -1.94; Ir 2.06 -1.19 -1.94; Ir -0.66 3.52 -1.97; Ir -3.38 -1.19 -1.97; Ir 3.43 1.16 -1.97; Ir 0.71 -3.55 -1.97"}, "other site 1": {"energy_over_the_lowest_site_eV": 0.031, "place": "an hcp hollow (above an atom of the second layer)", "nearest_neighbours_A": "3 Ir at 2.49", "height_over_the_clean_slab's_outermost_atom_A": 1.92, "most_displaced_atom_of_the_slab": "Ir, by 0.05 Å", "adatom's_Bader_charge_e": 0.3, "adatom's_Hirshfeld_moment_muB": 0.0, "change_in_the_work_function_eV": -0.54, "atoms_around_the_adatom_A": "Cu 0.00 0.00 0.00; Ir 0.00 -1.61 -1.90; Ir 1.39 0.80 -1.90; Ir -1.39 0.80 -1.90; Ir -2.72 -1.57 -1.92; Ir 2.72 -1.57 -1.92; Ir 0.00 3.14 -1.92; Ir 0.00 0.00 -4.08"}}, "clean_surface": {"work_function_eV": {"r²SCAN+rVV10": 5.57, "PBEsol": 5.57, "RPBE": 5.31}, "top_layer's_d_band_centre_from_the_Fermi_level_eV": {"r²SCAN+rVV10": {"Ir": -2.32}}}, "free_atom": {"moment_muB": {"r²SCAN+rVV10": 1.0, "PBEsol": 1.0, "RPBE": 1.0}}, "run_times": ["r²SCAN+rVV10 relaxation of a bulk metal in our DFT code (1 atoms): 12 s on 8 vCPUs (AMD EPYC).", "r²SCAN+rVV10 relaxation of a clean slab in our DFT code (64 atoms): 551 s on 16 vCPUs (AMD EPYC).", "search for sites and paths on the learned potential PET-MAD-S v1.6.0 (65 atoms): 244 s on 8 vCPUs (AMD EPYC).", "r²SCAN+rVV10 single points that steer the search in our DFT code (65 atoms): 399 s on 16 vCPUs (AMD EPYC).", "search for sites and paths on the learned potential PET-OMAD-S v1.0.0, corrected to the DFT points so far, 2 runs (65 atoms): 118 to 146 s each on 8 vCPUs (AMD EPYC).", "r²SCAN+rVV10 points that settle a minimum, and its search for lower states, in our DFT code, 2 runs (65 atoms): 615 to 981 s each on 16 vCPUs (AMD EPYC, Intel Xeon).", "r²SCAN+rVV10 points that settle a saddle, and its search for lower states, in our DFT code (65 atoms): 626 s on 16 vCPUs (AMD EPYC).", "r²SCAN+rVV10 single point of a clean slab, with the search for lower states, in our DFT code (64 atoms): 474 s on 16 vCPUs (AMD EPYC).", "r²SCAN+rVV10 states of a free atom in our DFT code (1 atoms): 40 s on 8 vCPUs (AMD EPYC).", "r²SCAN+rVV10 single points for the adatom's vibrations in our DFT code, 2 runs (65 atoms): 233 to 346 s each on 16 vCPUs (AMD EPYC).", "PBEsol relaxation of a bulk metal in our DFT code (1 atoms): 8 s on 8 vCPUs (AMD EPYC).", "PBEsol relaxation of a clean slab in our DFT code, 2 runs (64 atoms): 17 to 185 s each on 16 vCPUs (AMD EPYC).", "PBEsol single point of a clean slab, with the search for lower states, in our DFT code (64 atoms): 175 s on 16 vCPUs (AMD EPYC).", "PBEsol states of a free atom in our DFT code (1 atoms): 11 s on 8 vCPUs (AMD EPYC).", "PBEsol points that settle a minimum, and its search for lower states, in our DFT code, 2 runs (65 atoms): 216 to 395 s each on 16 vCPUs (Intel Xeon).", "PBEsol points that settle a saddle, and its search for lower states, in our DFT code (65 atoms): 201 s on 16 vCPUs (AMD EPYC).", "RPBE relaxation of a bulk metal in our DFT code (1 atoms): 9 s on 8 vCPUs (AMD EPYC).", "RPBE relaxation of a clean slab in our DFT code, 2 runs (64 atoms): 16 to 190 s each on 16 vCPUs (AMD EPYC).", "RPBE single point of a clean slab, with the search for lower states, in our DFT code (64 atoms): 210 s on 16 vCPUs (AMD EPYC).", "RPBE states of a free atom in our DFT code (1 atoms): 11 s on 8 vCPUs (AMD EPYC).", "RPBE points that settle a minimum, and its search for lower states, in our DFT code, 2 runs (65 atoms): 302 to 345 s each on 16 vCPUs (Intel Xeon).", "RPBE points that settle a saddle, and its search for lower states, in our DFT code (65 atoms): 257 s on 16 vCPUs (AMD EPYC)."]}